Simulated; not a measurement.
{"formula": "Ti3TaIn2", "space_group": "P4/mmm", "property": "electric field gradients and quadrupole couplings", "method": {"name": "r²SCAN", "program": "dft", "known_error": "In our tests on 74 crystals, none a known magnet or with a U, 83 quadrupole couplings lay typically 10% from the measured ones, but small ones can be far off, and in four salts with nearly degenerate d orbitals Fe's Mössbauer splittings were mostly 1.6 to 3 times too large."}, "notes": ["The gradients are for atoms at rest. Vzz is the tensor's principal value of largest size. A coupling is the size of eQVzz/h, for the isotope's tabulated quadrupole moment Q (Stone, IAEA, INDC(NDS)-0833, 2021). A site's number counts its element's sites in the structure's order.", "Spin–orbit coupling is left out, which can move the gradients at and beside Ta and In. In our tests it moved some heavy elements' by next to nothing, and Bi's in Bi₂Se₃ by over half.", "The gradients are those of the magnetic state, whose order, uneven filling of the orbitals or slight distortion can give a site a gradient or an asymmetry that the structure's symmetry forbids. Where it makes a site's atoms differ, the largest is given. An NQR line leaves out the hyperfine field of that order, which would split it."], "caution": "Some of these results are doubtful; see the notes after them.", "structure": {"cell": {"a": 3.312, "c": 10.168}, "sites": [["Ti", "1a", 0, 0, 0], ["Ti", "2g", 0, 0, 0.3512], ["Ta", "1d", 0.5, 0.5, 0.5], ["In", "2h", 0.5, 0.5, 0.1777]], "relaxed_in": "r²SCAN", "starting_structure": "a calculated one from the Alexandria database"}, "values": {"sites": {"Ti1": {"Vzz_1e21_V_per_m2": 0.43, "asymmetry": 0.0, "isotope": "49Ti", "quadrupole_coupling_size_MHz": 2.55, "highest_NQR_line_MHz": 0.547}, "Ti2": {"Vzz_1e21_V_per_m2": 1.89, "asymmetry": 0.0, "isotope": "49Ti", "quadrupole_coupling_size_MHz": 11.3, "highest_NQR_line_MHz": 2.42}, "Ta": {"Vzz_1e21_V_per_m2": 26.9, "asymmetry": 0.0, "isotope": "181Ta", "quadrupole_coupling_size_MHz": 2062, "highest_NQR_line_MHz": 442}, "In": {"Vzz_1e21_V_per_m2": -6.98, "asymmetry": 0.0, "Vzz_axis": "along c (towards a neighbouring Ta)", "isotope": "115In", "quadrupole_coupling_size_MHz": 130, "highest_NQR_line_MHz": 21.7}}}, "ground_state": {"method": "r²SCAN", "program": "dft", "energy_above_hull_meV_per_atom": 14, "magnetic_order": "antiferromagnetic"}, "notes_on_the_results": {"notes": ["By Löwdin's projections, In's p orbital along the axis of Vzz holds 0.94 electrons, and the two across it 0.82 each on average. These counts move charge from anions to cations, so they compare only between sites with like neighbours, and to about 0.03 electron. In our tests an imbalance of under 0.2 electron followed the gradient poorly.", "At Ti1, Ti2 and Ta, a coarser mesh of k-points may change the gradient by up to a quarter, or by 0.04 × 10²¹ V/m² where it is small.", "The remaining notes are on the crystal's structure and ground state.", "Only some starts reach its moments, and DFT often gives such a metal moments that the real one lacks, so this one's may not be real."]}, "run_times": {"this_property": ["r²SCAN single point with electric field gradients, 2 runs (12 atoms, spin-polarised): 73 s (800 k-points) and 73 s (512 k-points) on 16 vCPUs (AMD EPYC).", "r²SCAN single point (12 atoms, 512 k-points, spin-polarised): 85 s on 16 vCPUs (AMD EPYC).", "Together these used 62 vCPU-minutes."]}}